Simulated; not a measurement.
{"formula": "MnAl2O4", "space_group": "Fd-3m", "property": "the elastic constants, and the bulk, shear and Young's moduli", "method": {"name": "small strains, starting from the crystal as relaxed in r²SCAN+rVV10", "program": "our DFT code", "run_in": "r²SCAN+rVV10", "as_run": ["Our DFT code strained the relaxed crystal, in r²SCAN+rVV10."], "in_general": "The cell is strained slightly along each independent direction, its atoms are relaxed, and the elastic constants are read from the stresses, in the ground state's own method and magnetic order. The moduli are Hill's means for a dense polycrystal at 0 K. They say how a perfect crystal gives at first, and nothing of when it yields or breaks. Our DFT code, VASP or ABINIT gives the forces and stresses, and our own scripts fit the constants to them. Outside our DFT code they also relax the atoms, and they correct VASP's stress for its cutoff."}, "notes": ["Our DFT code strained the relaxed crystal, in r²SCAN+rVV10."], "structure": {"origin_choice": 2, "cell": {"a": 8.179}, "sites": [["Mn", "8a", 0.125, 0.125, 0.125], ["Al", "16d", 0.5, 0.5, 0.5], ["O", "32e", 0.2662, 0.2662, 0.2662]], "relaxed_in": "r²SCAN+rVV10", "starting_structure": "a calculated one from the Materials Project"}, "values": {"bulk_modulus_in_GPa": 203, "shear_modulus_in_GPa": 82, "Young's_modulus_in_GPa": 217}, "notes_on_the_results": {"notes": ["Elastic constants in GPa (atoms relaxed under strains of about 1%): C₁₁ = 280, C₁₂ = 165, C₄₄ = 104.", "A polycrystal, by Hill's mean: bulk modulus 203 GPa, shear modulus 82.0 GPa, Young's modulus 217 GPa, Poisson's ratio 0.32."]}, "run_times": {"this_calculation": ["Our DFT code, r²SCAN+rVV10 relaxation in a fixed cell for the elastic constants, 3 runs (14 atoms, 5×5×5 k-mesh, spin-polarised, 3 steps): 7 to 30 s each on 16 vCPUs (AMD EPYC), summing to 47 s."]}}